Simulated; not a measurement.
{"formula": "Nd(HF)(BF4)2F", "space_group": "P2_1/m", "property": "elastic stiffness", "method": {"name": "r²SCAN, from the stresses under strains of about 1% with the atoms relaxed, at 0 K", "program": "our DFT code", "known_error": "In our tests of r²SCAN on semiconductors and insulators without moments, the bulk modulus was typically 6% from the measured one (167 crystals), and the shear modulus 4%, mostly too high (57)."}, "notes": ["The constants are the independent ones, in Voigt's notation, with x along a and y in the plane of a and b.", "The first three moduli are a polycrystal's, as Hill's means of Reuss's and Voigt's bounds, and they give the sound speeds and the Debye temperature. The hydrostatic bulk modulus is a single crystal's, in the limit of zero pressure. The minimum conductivity is Cahill's estimate of what vibrations alone would carry in the same solid fully disordered, at high temperature, and isn't the crystal's.", "An elastically stable crystal can still have unstable vibrations.", "With 4f held in the core, any softening from those electrons' order or their response to a strain is left out. In our tests on 19 such crystals of trivalent lanthanides, eight of them elements, the bulk modulus was typically 4% from the measured one.", "The remaining notes are on the crystal's structure and ground state.", "Nd is calculated as trivalent, with its 4f electrons held in the core, so their moment and levels are left out. Its PAW file is pslibrary's, regenerated with an added f projector that was set by agreement with VASP.", "The gap in r²SCAN is usually too narrow, but the 4f levels that are left out, above all Pr's and Tb's, can really lie inside a wide gap, and make the real one narrower still."], "values": {"bulk_modulus_GPa": 44.5, "shear_modulus_GPa": 21.1, "young_modulus_GPa": 54.6, "poisson_ratio": 0.3, "elastically_stable": true, "elastic_constants_GPa": {"C11": 58.2, "C12": 28.4, "C13": 31.6, "C22": 79.3, "C23": 43.4, "C33": 62.9, "C44": 30.0, "C55": 35.5, "C66": 19.7, "C15": -2.5, "C25": 6.3, "C35": -2.3, "C46": 10.1}, "density_g_per_cm3": 3.52, "hydrostatic_bulk_modulus_GPa": 43.7, "bulk_modulus_bounds_GPa": [43.7, 45.2], "shear_modulus_bounds_GPa": [18.7, 23.5], "universal_anisotropy_index": 1.3, "bulk_over_shear_modulus": 2.11, "young_moduli_along_x_y_z_GPa": [41.3, 46.5, 33.3], "linear_compressibilities_along_x_y_z_per_TPa": [11.0, 4.74, 7.1], "longitudinal_sound_speed_km_per_s": 4.54, "transverse_sound_speed_km_per_s": 2.45, "mean_sound_speed_km_per_s": 2.73, "debye_temperature_K": 355, "minimum_lattice_thermal_conductivity_W_per_m_K": 1.0}, "structure": {"cell": {"a": 7.143, "b": 5.878, "c": 8.719, "beta": 112.97}, "sites": [["Nd", "2e", 0.2345, 0.25, 0.1574], ["B", "2e", 0.4219, 0.25, 0.8108], ["B", "2e", 0.739, 0.25, 0.5495], ["H", "2e", 0.9447, 0.25, 0.3616], ["F", "2a", 0, 0, 0], ["F", "2e", 0.2796, 0.25, 0.8868], ["F", "2e", 0.3298, 0.25, 0.6421], ["F", "2e", 0.5735, 0.25, 0.396], ["F", "2e", 0.9506, 0.25, 0.2532], ["F", "2e", 0.9196, 0.25, 0.524], ["F", "4f", 0.2683, 0.556, 0.3593], ["F", "4f", 0.4516, 0.5557, 0.1317]], "relaxed_in": "r²SCAN", "starting_structure": "a calculated one from the Materials Project"}, "ground_state": {"method": "r²SCAN", "program": "our DFT code", "energy_above_hull_meV_per_atom": 0, "magnetic_order_without_4f_moments": "none"}, "run_times": {"this_property": ["Our DFT code, r²SCAN relaxation in a fixed cell for the elastic constants, 9 runs (28 atoms, 64 k-points): from 18 s (5 steps) to 41 s (6 steps) on 16 vCPUs, summing to 4.2 min."]}}